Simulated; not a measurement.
{"formula": "HfMo3Mn8", "space_group": "P3m1", "property": "altermagnetism and spin splitting", "method": {"name": "r²SCAN", "program": "dft", "known_error": "Its classing of a given order agreed with a second analysis for all 137 antiferromagnets in our tests, so it is as sure as the calculated order and structure."}, "notes": ["The values leave out spin–orbit coupling.", "The remaining notes are on the crystal's structure and ground state.", "r²SCAN can give a metal moments that are too large, or that the real one lacks, and can choose the wrong order.", "r²SCAN's large moments on Mn made several metals' volumes over 5% too large in our tests."], "caution": "The crystal's structure or ground state is in some doubt; see the notes after the results.", "structure": {"cell": {"a": 4.981, "c": 7.929}, "sites": [["Hf", "1a", 0, 0, 0], ["Mo", "1a", 0, 0, 0.3686], ["Mo", "1b", "1/3", "2/3", 0.5018], ["Mo", "1b", "1/3", "2/3", 0.8476], ["Mn", "1c", "2/3", "1/3", 0.4313], ["Mn", "1c", "2/3", "1/3", 0.9306], ["Mn", "3d", 0.4936, 0.5064, 0.1857], ["Mn", "3d", 0.839, 0.161, 0.6774]], "relaxed_in": "r²SCAN", "starting_structure": "a calculated one from the Alexandria database"}, "values": {"is_altermagnet": false, "largest_spin_moment_within_a_sphere_μB": 3.01}, "ground_state": {"method": "r²SCAN", "program": "dft", "energy_above_hull_meV_per_atom": 73, "magnetic_order": "antiferromagnetic"}, "notes_on_the_results": {"notes": ["In the calculated order, spins are opposed in 2/3 of the Mn3–Mn3 pairs at 2.39 Å and in 2/3 of the Mn4–Mn4 pairs at 2.41 Å. An element's sites are numbered as they come in the structure. The real crystal's pattern can be another.", "It isn't an altermagnet, since a translation takes one spin's atoms to the other's, which makes the two spins' bands the same at every k-point. None of the orders that were searched is one.", "The remaining notes are on the crystal's structure and ground state.", "A non-collinear magnetic order, of which none was calculated, is likely to be lower.", "In its magnetic order, a distortion strains the crystal by up to 0.9% and shifts atoms by up to 0.06 Å, which is averaged out in the structure that is given."]}}